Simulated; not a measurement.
{"formula": "HfTiGa2", "space_group": "I4_1md", "property": "relaxed structure and formation energy", "method": {"name": "r²SCAN", "program": "dft", "known_error": "On alloys and other crystals with few anions or none in our tests, it missed measured formation enthalpies by 0.05 eV per atom and volumes by 1.5% on average. Its competing phases and elements may have used any of our builds. Put on one zero, their energies agreed within 0.13 meV per atom in nine of ten, but about one magnetic run in fifty ended in another state."}, "notes": ["A learned potential took the relaxation's first steps, and DFT finished it. No distortion of lower symmetry was looked for, except any that an order of spins or orbitals brings, so the crystal may be unstable against one.", "The values with spin–orbit coupling rest on a further run, with no atom moved and the spins started along c. All the others leave it out.", "The hull is built from a list of measured and predicted phases of these elements, in the same method. Most of those were relaxed by a learned potential and then loosely by DFT, which in a few left the potential's cell as it was.", "In our tests the cohesive energies of 22 transition metals missed by 0.4 eV per atom on average, and a compound carries its elements' errors in proportion.", "The states at the Fermi level are averaged over about 0.1 eV.", "A label such as Ga1 counts that element's sites, in the structure's order.", "The formation energy is relative to hcp Hf, ω-Ti (lower in r²SCAN than its usual form) and α-Ga.", "Our list of phases has no other structure of this formula, so none was compared."], "caution": "Some of these results are doubtful; see the notes after them.", "structure": {"cell": {"a": 3.764, "c": 19.77}, "sites": [["Hf", "4a", 0, 0, 0], ["Ti", "4a", 0, 0, 0.3934], ["Ga", "4a", 0, 0, 0.5315], ["Ga", "4a", 0, 0, 0.8638]], "relaxed_in": "r²SCAN", "before_relaxation": {"source": "a calculated one from the Open Quantum Materials Database", "space_group": "I4_1md", "cell": {"a": 3.774, "c": 19.855}, "sites": [["Hf", "4a", 0, 0, 0], ["Ti", "4a", 0, 0, 0.3931], ["Ga", "4a", 0, 0, 0.5308], ["Ga", "4a", 0, 0, 0.8642]]}}, "values": {"formation_energy_eV_per_atom": -0.524, "energy_above_hull_meV_per_atom": 42, "cohesive_energy_eV_per_atom": 4.71, "band_gap_eV": 0.0, "states_at_fermi_level_per_eV_per_atom": 0.35, "unenhanced_sommerfeld_coefficient_mJ_per_K2_per_mol_of_atoms": 0.84, "density_g_per_cm3": 8.67, "volume_Å3_per_atom": 17.51, "magnetic_order": "antiferromagnetic", "kind_of_order_is_decided_in_this_method": true, "net_moment_μB_per_formula_unit": 0.0, "formation_energy_with_spin_orbit_eV_per_atom": -0.524, "band_gap_with_spin_orbit_eV": 0.0, "states_at_fermi_level_with_spin_orbit_per_eV_per_atom": 0.36, "dimensions_of_bonding": 3, "is_polar": true, "nearest_neighbours_Å": {"Ga–Ga": 2.49, "Hf–Ga": 2.69, "Ti–Ga": 2.73}, "neighbours": {"Hf": "7 Ga (1 at 2.69, 4 at 2.73 and 2 at 2.93 Å) and 6 Ti (4 at 3.39 and 2 at 3.40 Å)", "Ti": "7 Ga (5 at 2.73 and 2 at 2.90 Å) and 6 Hf (4 at 3.39 and 2 at 3.40 Å)", "Ga1": "2 Ga at 2.49 Å, 3 Ti (1 at 2.73 and 2 at 2.90 Å) and 4 Hf at 2.73 Å", "Ga2": "2 Ga at 2.49 Å, 3 Hf (1 at 2.69 and 2 at 2.93 Å) and 4 Ti at 2.73 Å"}, "shortest_distances_of_other_pairs_Å": {"Hf–Hf": 3.76, "Ti–Ti": 3.76}, "lowest_mixture_of_other_formulas": [{"formula": "HfGa", "space_group": "I4_1/amd", "share_of_atoms": 0.5, "formation_energy_eV_per_atom": -0.604, "structure_is_by_analogy": true}, {"formula": "TiGa", "space_group": "P4/mmm", "share_of_atoms": 0.5, "formation_energy_eV_per_atom": -0.527, "structure_is_from": "the Materials Project"}], "energy_above_that_mixture_meV_per_atom": 42}, "notes_on_the_results": {"notes": ["The HfGa in the mixture lies 29 meV per atom below a measured form, which is in space group Pbcm (COD 1522450).", "Only some starts reach its moments, and DFT often gives such a metal moments that the real one lacks, so this one's may not be real."]}, "run_times": {"relaxation_and_ground_state": ["The learned potential PET-MAD, first guess at the structure, which DFT may not use (8 atoms): 14 s on 4 vCPUs (AMD EPYC).", "r²SCAN single point, 10 runs (8 atoms): from 11 s (72 k-points, spin-polarised) to 24 s (800 k-points) on 4 vCPUs (AMD EPYC), summing to 2.8 min.", "r²SCAN single point, 4 runs (spin-polarised): from 23 s (16 atoms, 128 k-points, light settings) to 1.9 min (32 atoms, 98 k-points, light settings) on 16 vCPUs (AMD EPYC), summing to 3.8 min.", "r²SCAN relaxation, 2 runs (8 atoms, 256 k-points, 5 steps): 19 to 20 s each on 4 vCPUs (AMD EPYC).", "r²SCAN relaxation (16 atoms, 400 k-points, spin-polarised, 5 steps): 97 s on 16 vCPUs (AMD EPYC).", "r²SCAN single point with band energies (16 atoms, 400 k-points, bands at 263 k-points, spin-polarised): 2.9 min on 16 vCPUs (AMD EPYC).", "r²SCAN single point with density of states (16 atoms, 80 k-points, 640-point k-mesh for the density of states, spin-polarised): 64 s on 16 vCPUs (AMD EPYC).", "r²SCAN+SOC single point with density of states (16 atoms, 80 k-points, 640-point k-mesh for the density of states): 4.0 min on 16 vCPUs (AMD EPYC).", "Together these used 3.8 vCPU-hours."]}}